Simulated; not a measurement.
{"formula": "Mg2(Se2O5)(SeO3)", "space_group": "P-1", "property": "refractive index and optical absorption", "method": {"name": "r²SCAN by independent particles, moved to HSE06's gap, without excitons, local fields, phonons or spin–orbit coupling", "program": "dft", "known_error": "In our tests on 54 crystals with direct gaps over 1.2 eV, it missed the refractive index measured below the gap by 3% on average, while Abbe numbers were about a quarter too high, and absorption near the edge was often only half the measured."}, "notes": ["Local fields, which are strong in a molecule or a molecular ion, would lower the index most along its bonds, and can halve the birefringence.", "The remaining notes are on the crystal's structure and ground state.", "The gap in r²SCAN is typically 20 to 30% too narrow, by our tests."], "caution": "The crystal's structure or ground state is in some doubt; see the notes after the results.", "structure": {"cell": {"a": 5.707, "b": 8.002, "c": 7.457, "alpha": 92.53, "beta": 91.36, "gamma": 87.72}, "sites": [["Mg", "2i", 0.1673, 0.3202, 0.012], ["Mg", "2i", 0.1768, 0.5427, 0.6588], ["Se", "2i", 0.3025, 0.1906, 0.4138], ["Se", "2i", 0.1825, 0.9297, 0.7534], ["Se", "2i", 0.3359, 0.6815, 0.2343], ["O", "2i", 0.1115, 0.0241, 0.3336], ["O", "2i", 0.1059, 0.3394, 0.4886], ["O", "2i", 0.106, 0.5543, 0.1596], ["O", "2i", 0.1266, 0.7457, 0.8461], ["O", "2i", 0.1972, 0.0777, 0.9118], ["O", "2i", 0.4024, 0.4144, 0.8322], ["O", "2i", 0.3885, 0.2546, 0.2188], ["O", "2i", 0.3597, 0.6432, 0.4548]], "relaxed_in": "r²SCAN", "starting_structure": "a guess, made by putting other elements into another crystal's structure, and relaxing or resizing it with learned potentials"}, "values": {"refractive_index_at_long_wavelengths": 1.86, "electronic_permittivity": 3.48, "refractive_index_at_589_nm": 1.9, "refractive_index_at_589_nm_by_polarisation": {"at 41° from b": 1.82, "at 49° from a": 1.88, "at 42° from a": 2.0}, "birefringence_at_long_wavelengths": 0.162, "birefringence_at_589_nm": 0.179, "abbe_number": 35, "onset_of_direct_absorption_at_1_per_μm_eV": 5.24, "onset_above_band_gap_eV": 0.01, "onset_of_direct_absorption_at_10_per_μm_eV": 5.63, "direct_absorption_at_589_nm_per_μm": 0, "efficiency_of_an_ideal_solar_cell_0.5_μm_thick_by_direct_absorption_percent": 0.0}, "ground_state": {"method": "r²SCAN", "program": "dft", "energy_above_hull_meV_per_atom": 48, "magnetic_order": "none"}, "notes_on_the_results": {"notes": ["Every transition is moved up by 1.00 eV, which makes the least direct gap 5.23 eV, as in HSE06. That is also its band gap.", "The transition across r²SCAN's least direct gap, at Γ, is weak: its Kane energy 2|p|²/m is 0.51 eV, as a mean over polarisations. The first transition at that point whose mean Kane energy is 1 eV or more lies 0.82 eV higher.", "Some polarisation reaches 1 per μm at 5.23 eV, and at 5.62 eV all of them do, a spread of 0.39 eV. The first polarisation lies at 16° from b and the last at 41° from c, 84° apart.", "Up to 12 eV, the mean ε₂, smoothed by 0.1 eV, has peaks of 2.9 at 6.0 eV, 3.9 at 7.0 eV and 3.8 at 8.3 eV.", "The onsets share the error of HSE06's gap. In our tests on crystals other than halides to which it gave 4 to 6 eV, HSE06 missed 14 measured band gaps by 0.4 eV on average, nearly always too narrow, and 28 edges of absorption by as much, either way.", "The remaining notes are on the crystal's structure and ground state.", "The crystal's relaxation moved far from the starting structure.", "Another structure of this formula, one built by analogy with a form of Mg₂Te₃O₈, in space group C2/c, lies 27 meV per atom below the crystal."]}, "run_times": {"this_property": ["HSE06 single point with band energies (26 atoms, 16 k-points, bands at 5 k-points): 29 s on 16 vCPUs (AMD EPYC).", "r²SCAN single point with independent-particle optics (26 atoms, 48 k-points, 12-point k-mesh for the optics, 191 bands, k·p interpolation between the k-points): 27 s on 16 vCPUs (AMD EPYC).", "r²SCAN single point with independent-particle optics (26 atoms, 48 k-points, 1 k-point for the optics, 44 empty bands): 21 s on 16 vCPUs (AMD EPYC).", "Together these used 21 vCPU-minutes."]}}